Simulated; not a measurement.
{"formula": "Ti4CuAuN2", "space_group": "P-6m2", "property": "Bader charges", "method": {"name": "r²SCAN, with Bader's analysis of the density", "program": "our DFT code", "known_error": "In our tests on over 100 crystals, our DFT code's and VASP's mean charges of an element differed by 0.01 e in the median, and by about 0.3 e at most, in perchlorates, where our DFT code's match a calculation with all the electrons."}, "notes": ["Sites are numbered by element in the order of the structure's list, and are given only where an element's atoms differ by 0.05 e or more.", "A Bader charge is not an oxidation state: in a salt it's usually smaller, and in an alloy it also counts how the atoms share the space.", "Our own script averages the atoms' charges, and gives any maximum of the density on a bond between two like atoms of a non-metal or metalloid to those atoms.", "Electrons between the atoms, as in an electride, count as an atom's unless the density has a maximum there.", "The values leave out spin–orbit coupling."], "values": {"mean_charges_e": {"Ti": 1.51, "Cu": -1.07, "Au": -1.18, "N": -1.9}, "charges_of_unlike_sites_e": {"Ti1": 1.55, "Ti2": 1.47}, "mean_basin_volumes_Å3": {"Ti": 9.6, "Cu": 19.4, "Au": 22.8, "N": 11.2}}, "structure": {"cell": {"a": 2.993, "c": 13.263}, "sites": [["Ti", "2g", 0, 0, 0.33], ["Ti", "2h", "1/3", "2/3", 0.157], ["Cu", "1a", 0, 0, 0], ["Au", "1d", "1/3", "2/3", 0.5], ["N", "2i", "2/3", "1/3", 0.2441]], "relaxed_in": "r²SCAN", "starting_structure": "a calculated one from the Open Quantum Materials Database"}, "ground_state": {"method": "r²SCAN", "program": "our DFT code", "energy_above_hull_meV_per_atom": 103, "magnetic_order": "none"}, "run_times": {"this_property": ["Our DFT code, r²SCAN single point with Bader charges (8 atoms, 1,156 k-points): 45 s on 4 vCPUs (Intel Xeon)."]}}